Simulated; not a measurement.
{"formula": "ZnAl2Se4", "space_group": "P-42m", "property": "relaxed structure and formation energy", "method": {"name": "r²SCAN", "program": "dft", "known_error": "On compounds other than oxides and halides in our tests, it missed measured formation enthalpies by 0.06 eV per atom and volumes by 1.6% on average. Its competing phases and elements may have used any of our builds. Put on one zero, their energies agreed within 0.13 meV per atom in nine of ten, but about one magnetic run in fifty ended in another state."}, "notes": ["A learned potential took the relaxation's first steps, and DFT finished it. No distortion of lower symmetry was looked for, except any that an order of spins or orbitals brings, so the crystal may be unstable against one.", "The hull is built from a list of measured and predicted phases of these elements, in the same method. Most of those were relaxed by a learned potential and then loosely by DFT, which in a few left the potential's cell as it was.", "The formation energy is relative to hcp Zn, fcc Al and trigonal Se.", "The gap in r²SCAN is typically 20 to 30% too narrow, by our tests."], "values": {"formation_energy_eV_per_atom": -0.982, "energy_above_hull_meV_per_atom": 10, "cohesive_energy_eV_per_atom": 3.66, "band_gap_eV": 2.65, "gap_is_direct": false, "least_direct_gap_eV": 2.67, "density_g_per_cm3": 4.31, "volume_Å3_per_atom": 23.94, "magnetic_order": "none", "dimensions_of_bonding": 3, "is_polar": false, "nearest_neighbours_Å": {"Al–Se": 2.41, "Zn–Se": 2.46}, "neighbours": {"Zn": "4 Se at 2.46 Å [ZnSe₄ tetrahedron]", "Al": "4 Se at 2.41 Å [AlSe₄ tetrahedron, angles 106 to 116°]", "Se": "2 Al at 2.41 Å and 1 Zn at 2.46 Å"}, "shortest_distances_of_other_pairs_Å": {"Al–Al": 3.85, "Zn–Al": 3.92}, "lowest_mixture_of_other_formulas": [{"formula": "Al2Se3", "space_group": "Cc", "share_of_atoms": 0.714, "formation_energy_eV_per_atom": -1.006, "structure_is_from": "the Materials Project"}, {"formula": "ZnSe", "space_group": "F-43m", "share_of_atoms": 0.286, "formation_energy_eV_per_atom": -0.851, "structure_is_from": "the Materials Project"}], "energy_above_that_mixture_meV_per_atom": -20}, "measured": ["Measured on ZnAl2Se4 (I-4): band gap 3.52 eV (13 K, optical energy gap).", "Measured on ZnAl2Se4 (I-4): band gap 3.68 eV (single crystal, 10 K, direct, from A exciton series limit, E||c, excitonic reflection spectra).", "Measured on ZnAl2Se4 (phase not stated): band gap 3.68 eV (single crystal, 10 K, direct, A exciton series limit, E||c, excitonic reflection spectra).", "Measured on ZnAl2Se4 (chalcopyrite type, I-4): density 4.37 g/cm³.", "Measured on ZnAl2Se4 (I-4): density 4.37 g/cm³ (direct experimental density, not x-ray).", "Measured on Al2ZnSe4 (I-4): volume 23.58 Å³/atom (diffraction)."], "structure": {"cell": {"a": 5.451, "c": 5.641}, "sites": [["Zn", "1a", 0, 0, 0], ["Al", "2f", 0.5, 0, 0.5], ["Se", "4n", 0.2644, 0.2644, 0.2441]], "relaxed_in": "r²SCAN", "before_relaxation": {"source": "a calculated one from the Alexandria database", "space_group": "P-42m", "cell": {"a": 5.489, "c": 5.709}, "sites": [["Zn", "1a", 0, 0, 0], ["Al", "2f", 0.5, 0, 0.5], ["Se", "4n", 0.2664, 0.2664, 0.2435]]}}, "notes_on_the_results": {"notes": ["Through its 4 Se, Zn shares corners with 8 Al. Through its 4 Se, Al shares corners with 4 Zn and 4 Al (Al–Se–Al 106°).", "The crystal lies 10 meV per atom above another structure of this formula, a measured one (COD 1537366) in space group I-4. That structure has a formation energy of −0.991 eV per atom and 24.2 Å³ per atom, and is listed with 7 atoms in its primitive cell. On its own mesh of k-points, that structure's gap is 2.9 eV in r²SCAN.", "No moments survive from a start with parallel spins.", "The band gap is indirect, from a point near k = (0.21, 0.21, 0) to Γ. The least direct gap lies at Γ. Here k is in the reciprocal axes of the conventional cell."]}, "run_times": {"relaxation_and_ground_state": ["The learned potential PET-MAD, first guess at the structure, which DFT may not use (7 atoms): 11 s on 4 vCPUs (AMD EPYC).", "r²SCAN single point, 2 runs (7 atoms): 9 s (54 k-points, spin-polarised) and 10 s (250 k-points) on 4 vCPUs (AMD EPYC).", "r²SCAN relaxation (7 atoms, 54 k-points, 4 steps): 9 s on 4 vCPUs (AMD EPYC).", "r²SCAN single point with band energies, 2 runs (7 atoms, 54 k-points): 8 s (bands at 19 k-points) and 14 s (bands at 59 k-points) on 4 vCPUs (AMD EPYC).", "Together these used 4.1 vCPU-minutes."]}}